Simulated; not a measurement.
{"formula": "C10H12N2O11S2U", "space_group": "P-1", "property": "refractive index and optical absorption", "method": {"name": "r²SCAN+rVV10 by independent particles, moved to HSE06's gap, without excitons, local fields, phonons or spin–orbit coupling", "program": "dft", "known_error": "In our tests on 54 crystals with direct gaps over 1.2 eV, it missed the refractive index measured below the gap by 3% on average, while Abbe numbers were about a quarter too high, and absorption near the edge was often only half the measured."}, "notes": ["The onsets share the error of HSE06's gap.", "Coordinates of k are in the reciprocal axes of the conventional cell.", "The remaining notes are on the crystal's structure and ground state.", "The gap in r²SCAN+rVV10 is typically 20 to 30% too narrow, by our tests.", "With spin–orbit coupling a gap in r²SCAN+rVV10 is usually too narrow, so it needn't be nearer the real one than the gap without."], "caution": "Some of these results are doubtful; see the notes after them.", "values": {"refractive_index_at_long_wavelengths": 1.71, "electronic_permittivity": 2.94, "refractive_index_at_589_nm": 1.75, "refractive_index_at_589_nm_by_polarisation": {"at 28° from b": 1.63, "at 7° from a": 1.76, "at 18° from c": 1.85}, "birefringence_at_long_wavelengths": 0.19, "birefringence_at_589_nm": 0.218, "abbe_number": 30, "onset_of_direct_absorption_at_1_per_μm_eV": 4.15, "onset_above_band_gap_eV": 0.03, "onset_of_direct_absorption_at_10_per_μm_eV": 4.4, "direct_absorption_at_589_nm_per_μm": 0, "efficiency_of_an_ideal_solar_cell_0.5_μm_thick_by_direct_absorption_percent": 0.0}, "structure": {"cell": {"a": 6.93, "b": 7.541, "c": 15.882, "alpha": 78.73, "beta": 80.27, "gamma": 80.47}, "sites": [["N", "2i", 0.0329, 0.2194, 0.4827], ["N", "2i", 0.2155, 0.5615, 0.1058], ["H", "2i", 0.0071, 0.1292, 0.3011], ["H", "2i", 0.049, 0.5385, 0.8813], ["H", "2i", 0.0694, 0.1762, 0.4206], ["H", "2i", 0.1518, 0.4725, 0.7305], ["H", "2i", 0.2321, 0.1462, 0.2991], ["H", "2i", 0.248, 0.2344, 0.6529], ["H", "2i", 0.2489, 0.5333, 0.0441], ["H", "2i", 0.2605, 0.7117, 0.5353], ["H", "2i", 0.3234, 0.1521, 0.5037], ["H", "2i", 0.3607, 0.617, 0.3888], ["H", "2i", 0.3988, 0.7452, 0.2432], ["H", "2i", 0.4785, 0.6658, 0.0948], ["U", "2i", 0.3293, 0.8863, 0.8646], ["C", "2i", 0.0115, 0.439, 0.7664], ["C", "2i", 0.0421, 0.5215, 0.1511], ["C", "2i", 0.0635, 0.6853, 0.3566], ["C", "2i", 0.117, 0.6412, 0.2686], ["C", "2i", 0.1322, 0.2528, 0.6128], ["C", "2i", 0.1563, 0.719, 0.4905], ["C", "2i", 0.1765, 0.2046, 0.5316], ["C", "2i", 0.209, 0.6699, 0.4099], ["C", "2i", 0.2961, 0.6808, 0.2192], ["C", "2i", 0.3425, 0.6398, 0.1368], ["O", "2i", 0.0157, 0.0632, 0.1076], ["O", "2i", 0.1167, 0.0985, 0.3354], ["O", "2i", 0.1696, 0.2968, 0.0007], ["O", "2i", 0.2149, 0.816, 0.7406], ["O", "2i", 0.2811, 0.9734, 1.0001], ["O", "2i", 0.329, 0.1149, 0.8083], ["O", "2i", 0.3297, 0.6568, 0.9221], ["O", "2i", 0.3431, 0.1112, 0.1151], ["O", "2i", 0.4133, 0.5788, 0.6666], ["O", "2i", 0.4448, 0.8959, 0.6081], ["O", "2i", 0.4464, 0.2393, 0.2523], ["S", "2i", 0.2011, 0.1181, 0.0537], ["S", "2i", 0.4097, 0.7604, 0.6856]], "relaxed_in": "r²SCAN+rVV10", "starting_structure": "a measured one from the Crystallography Open Database"}, "ground_state": {"method": "r²SCAN+rVV10", "program": "dft", "energy_above_hull_meV_per_atom": 155, "magnetic_order": "none"}, "notes_on_the_results": {"notes": ["Every transition is moved up by 1.67 eV, which makes the least direct gap 4.14 eV, as in HSE06. That is also its band gap, to within 0.02 eV.", "The transition across r²SCAN+rVV10's least direct gap, at the zone-boundary point k = (0.5, 0, 0.5), is forbidden or nearly so: its Kane energy 2|p|²/m is under 0.01 eV. The first transition at that point whose mean Kane energy is 1 eV or more lies 1.49 eV higher.", "Some polarisation reaches 1 per μm at 4.14 eV, and at 4.57 eV all of them do, a spread of 0.43 eV. The first polarisation lies at 25° from c and the last at 34° from b, 82° apart. In between, the strongest absorption falls back to 0.19 per μm, at 4.32 eV.", "Up to 11 eV, the mean ε₂, smoothed by 0.1 eV, has 5 peaks, of which the lowest in energy and the most prominent are 0.92 at 4.6 eV, 3.1 at 5.7 eV, 3.2 at 7.3 eV and 1.2 at 9.6 eV.", "Local fields would lower the index and the absorption most for light polarised perpendicular to its chains. With an empty 5f shell, the real absorption can begin far under HSE06's gap. UO₃'s begins about 1 eV under it (Wei et al., Chem. Sci. 16, 6744, 2025), and uranyl salts absorb from 2.5 eV (Skrodzki et al., Sci. Rep. 8, 11629, 2018), though our HSE06 gives UO₂F₂ a gap of 5.0 eV. If p, d or f levels of uranium form a band edge, spin–orbit coupling mixes them, which can brighten a weak or forbidden transition, though not one that parity forbids, and can shrink the spread between polarisations. r²SCAN+rVV10 misplaces the f levels of uranium, so the transitions from or to them are unreliable.", "Spin–orbit coupling, which is left out, narrows the least direct gap by 0.23 eV, and may move the onsets by as much.", "A uranyl group also absorbs light from about 2.5 eV (Skrodzki et al., 2018, Sci. Rep. 8, 11629), by an excitation within the group, which a band gap leaves out.", "The remaining notes are on the crystal's structure and ground state.", "The ground state's band edges weren't searched for again with spin–orbit coupling, so its gap with that may be too wide."]}, "run_times": {"this_property": ["HSE06 single point with band energies (76 atoms, 12 k-points, bands at 6 k-points): 8.8 min on 32 vCPUs (AMD EPYC).", "r²SCAN+rVV10 single point with independent-particle optics (76 atoms, 24 k-points, 366 bands, k·p interpolation between the k-points): 74 s on 16 vCPUs (AMD EPYC).", "r²SCAN+rVV10 single point with independent-particle optics (76 atoms, 24 k-points, 1 k-point for the optics, 123 empty bands): 74 s on 16 vCPUs (AMD EPYC).", "Together these used 5.3 vCPU-hours."]}}